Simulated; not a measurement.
{"formula": "C18H20N6O10", "space_group": "C2", "property": "electric field gradients and quadrupole couplings", "method": {"name": "r²SCAN+rVV10", "program": "dft", "known_error": "In our tests on 74 crystals, 83 quadrupole couplings of various elements lay typically 10% from the measured ones, and within 25% four times in five, though small ones can be far off."}, "notes": ["The gradients are for atoms at rest. Vzz is the tensor's principal value of largest size. A coupling is the size of eQVzz/h, for the isotope's tabulated quadrupole moment Q (Stone, IAEA, INDC(NDS)-0833, 2021). A site's number counts its element's sites in the structure's order.", "Our tests had no ²H, and no ¹⁴N in a molecule. Where water or a CH₃, NH₃ or NH₄ group turns, a measured coupling is an average, and can be far smaller.", "The remaining notes are on the crystal's structure and ground state.", "In a crystal of molecules, the gap in r²SCAN+rVV10 was typically 35 to 45% narrower than by G₀W₀ in our tests."], "caution": "Some of these results are doubtful; see the notes after them.", "values": {"sites": {"C1": {"Vzz_1e21_V_per_m2": 2.78, "asymmetry": 0.45}, "C2": {"Vzz_1e21_V_per_m2": 3.05, "asymmetry": 0.1}, "C3": {"Vzz_1e21_V_per_m2": 3.09, "asymmetry": 0.08}, "C4": {"Vzz_1e21_V_per_m2": 3.32, "asymmetry": 0.25}, "C5": {"Vzz_1e21_V_per_m2": 3.2, "asymmetry": 0.26}, "C6": {"Vzz_1e21_V_per_m2": 3.03, "asymmetry": 0.28}, "C7": {"Vzz_1e21_V_per_m2": -3.09, "asymmetry": 0.61}, "C8": {"Vzz_1e21_V_per_m2": 3.52, "asymmetry": 0.62}, "C9": {"Vzz_1e21_V_per_m2": 3.21, "asymmetry": 0.4}, "H1": {"Vzz_1e21_V_per_m2": 2.55, "asymmetry": 0.04, "isotope": "2H", "quadrupole_coupling_size_MHz": 0.176, "highest_NQR_line_MHz": 0.134}, "H2": {"Vzz_1e21_V_per_m2": 2.89, "asymmetry": 0.04, "isotope": "2H", "quadrupole_coupling_size_MHz": 0.2, "highest_NQR_line_MHz": 0.152}, "H3": {"Vzz_1e21_V_per_m2": 2.78, "asymmetry": 0.07, "isotope": "2H", "quadrupole_coupling_size_MHz": 0.192, "highest_NQR_line_MHz": 0.148}, "H4": {"Vzz_1e21_V_per_m2": 3.22, "asymmetry": 0.19, "isotope": "2H", "quadrupole_coupling_size_MHz": 0.223, "highest_NQR_line_MHz": 0.178}, "H5": {"Vzz_1e21_V_per_m2": 2.85, "asymmetry": 0.05, "isotope": "2H", "quadrupole_coupling_size_MHz": 0.197, "highest_NQR_line_MHz": 0.15}, "H6": {"Vzz_1e21_V_per_m2": 2.91, "asymmetry": 0.04, "isotope": "2H", "quadrupole_coupling_size_MHz": 0.201, "highest_NQR_line_MHz": 0.153}, "H7": {"Vzz_1e21_V_per_m2": 2.96, "asymmetry": 0.2, "isotope": "2H", "quadrupole_coupling_size_MHz": 0.205, "highest_NQR_line_MHz": 0.164}, "H8": {"Vzz_1e21_V_per_m2": 3.65, "asymmetry": 0.08, "isotope": "2H", "quadrupole_coupling_size_MHz": 0.252, "highest_NQR_line_MHz": 0.194}, "H9": {"Vzz_1e21_V_per_m2": 2.61, "asymmetry": 0.11, "isotope": "2H", "quadrupole_coupling_size_MHz": 0.181, "highest_NQR_line_MHz": 0.14}, "H10": {"Vzz_1e21_V_per_m2": 3.6, "asymmetry": 0.11, "isotope": "2H", "quadrupole_coupling_size_MHz": 0.249, "highest_NQR_line_MHz": 0.194}, "O1": {"Vzz_1e21_V_per_m2": 16.6, "asymmetry": 0.99, "isotope": "17O", "quadrupole_coupling_size_MHz": 10.3, "highest_NQR_line_MHz": 2.72}, "O2": {"Vzz_1e21_V_per_m2": -14.6, "asymmetry": 0.31, "isotope": "17O", "quadrupole_coupling_size_MHz": 9.02, "highest_NQR_line_MHz": 2.66}, "O3": {"Vzz_1e21_V_per_m2": -12.8, "asymmetry": 0.89, "isotope": "17O", "quadrupole_coupling_size_MHz": 7.91, "highest_NQR_line_MHz": 2.13}, "O4": {"Vzz_1e21_V_per_m2": -22.0, "asymmetry": 0.69, "isotope": "17O", "quadrupole_coupling_size_MHz": 13.6, "highest_NQR_line_MHz": 3.79}, "O5": {"Vzz_1e21_V_per_m2": -22.3, "asymmetry": 0.65, "isotope": "17O", "quadrupole_coupling_size_MHz": 13.8, "highest_NQR_line_MHz": 3.87}, "N1": {"Vzz_1e21_V_per_m2": -7.58, "asymmetry": 0.87, "Vzz_axis": "at 85° to the line to its nearest atom, an H", "isotope": "14N", "quadrupole_coupling_size_MHz": 3.75, "highest_NQR_line_MHz": 3.62}, "N2": {"Vzz_1e21_V_per_m2": -2.4, "asymmetry": 0.15, "Vzz_axis": "at 61° to its shortest bond (to O)", "isotope": "14N", "quadrupole_coupling_size_MHz": 1.18, "highest_NQR_line_MHz": 0.933}, "N3": {"Vzz_1e21_V_per_m2": -10.3, "asymmetry": 0.41, "Vzz_axis": "at 40° to its shortest bond (to C)", "isotope": "14N", "quadrupole_coupling_size_MHz": 5.07, "highest_NQR_line_MHz": 4.32}}}, "structure": {"cell": {"a": 15.534, "b": 4.926, "c": 14.361, "beta": 116.45}, "sites": [["C", "4c", 0.0148, 0, 0.0597], ["C", "4c", 0.0224, 0.7002, 0.7391], ["C", "4c", 0.0288, 0.096, 0.6423], ["C", "4c", 0.0688, 0.1378, 0.3921], ["C", "4c", 0.0751, 0.7371, 0.2961], ["C", "4c", 0.0757, 0.8803, 0.7096], ["C", "4c", 0.1188, 0.9597, 0.3591], ["C", "4c", 0.122, 0.9521, 0.1144], ["C", "4c", 0.179, 0.8578, 0.7486], ["H", "4c", 0.0184, 0.8195, 0.9251], ["H", "4c", 0.0577, 0.5324, 0.7906], ["H", "4c", 0.0703, 0.2331, 0.619], ["H", "4c", 0.0783, 0.2493, 0.9273], ["H", "4c", 0.106, 0.3044, 0.4432], ["H", "4c", 0.1171, 0.5997, 0.2741], ["H", "4c", 0.1452, 0.361, 0.1472], ["H", "4c", 0.2094, 0.3451, 0.893], ["H", "4c", 0.2155, 1.023, 0.7303], ["H", "4c", 0.2378, 0.124, 0.9777], ["O", "4c", 0.0087, 0.2417, 0.9057], ["O", "4c", 0.1562, 0.7269, 0.1143], ["O", "4c", 0.1994, 0.2892, 0.9527], ["O", "4c", 0.2328, 0.3309, 0.6259], ["O", "4c", 0.2463, 0.7317, 0.5723], ["N", "4c", 0.1764, 0.1727, 0.1586], ["N", "4c", 0.2201, 1.0104, 0.3895], ["N", "4c", 0.226, 0.6541, 0.8039]], "relaxed_in": "r²SCAN+rVV10", "starting_structure": "a measured one from the Crystallography Open Database"}, "ground_state": {"method": "r²SCAN+rVV10", "program": "dft", "energy_above_hull_meV_per_atom": 353, "magnetic_order": "none"}, "notes_on_the_results": {"notes": ["By Löwdin's projections, N1's p orbital along the axis of Vzz holds 1.56 electrons, and the two across it 1.19 each on average; N2's p orbital along the axis of Vzz holds 1.13 electrons, and the two across it 1.06 each on average; N3's p orbital along the axis of Vzz holds 1.55 electrons, and the two across it 1.10 each on average. These counts move charge from anions to cations, so they compare only between sites with like neighbours, and to about 0.03 electron. In our tests such counts followed large changes of a gradient, but not always those of about 10%.", "Where the asymmetry is near 1, Vzz's sign and axis say little.", "The remaining notes are on the crystal's structure and ground state.", "Its volume ends 9% smaller and its cell's c ends 6% shorter than in the measured structure from which it began. The calculation leaves out thermal and zero-point expansion."]}, "run_times": {"this_property": ["r²SCAN+rVV10 single point with electric field gradients (54 atoms, 120 k-points): 38 s on 16 vCPUs (Intel Xeon).", "r²SCAN+rVV10 single point (54 atoms, 120 k-points): 75 s on 16 vCPUs (Intel Xeon).", "Together these used 30 vCPU-minutes."]}}